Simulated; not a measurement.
{"series": "β-Hydride elimination from OEt in Hf(OEt)Z3, in the gas", "what_changes": "the ligand Z, which stays", "about": "These values are gathered from the members' own records, and the series may have further members that aren't given here. A pair of members is compared in the methods that have both. The methods disagree on it if two put it in opposite orders, each by more than any stated margin, and it's otherwise too close to tell if one is within that margin. Signs are counted likewise. A percentage is null where the mean size is within the margin. Agreement between methods doesn't show that they're right.", "quantities": [{"quantity": "the reaction's enthalpy at 298 K, in kJ/mol", "methods_and_checks": ["Single points, in Gaussian bases, on PBE0-D3(BJ) structures, with shared vibrational and spin–orbit terms. CCSD(T) is in a triple-zeta basis, with MP2's correction to quadruple zeta. A member may never have been made. The check that follows covers only the members that are marked as within it. On 16 measured enthalpies of reductive elimination (of H2, CH4, SiH4 or a halogen, mostly from groups 13 and 14), ωB97M-V is off by a mean of 11 kJ/mol (3.7%), and passes the marks that were set beforehand."], "members": [{"member": "HfCl3(OEt) (Z = Cl)", "ωB97M-V": 262.8, "PBE0-D3(BJ)": 270.6, "r²SCAN-D4": 271.4, "ωB97M(2)": 270.3, "CCSD(T)": 277.5}, {"member": "Hf(NMe2)3(OEt) (Z = NMe2, dimethylamido)", "ωB97M-V": 225.8, "PBE0-D3(BJ)": 232.0, "r²SCAN-D4": 231.1, "ωB97M(2)": 228.2, "CCSD(T)": 236.2}, {"member": "Hf(OMe)3(OEt) (Z = OMe, methoxo)", "ωB97M-V": 218.9, "PBE0-D3(BJ)": 226.1, "r²SCAN-D4": 225.5, "ωB97M(2)": 221.9, "CCSD(T)": 231.2}, {"member": "Hf(OEt)4 (Z = OEt, ethoxo)", "ωB97M-V": 218.6, "PBE0-D3(BJ)": 225.4, "r²SCAN-D4": 224.8, "ωB97M(2)": 221.4, "CCSD(T)": 231.0}], "agreement": {"margin": 4.0, "all methods": {"on_each_member's_sign": {"agree": 4, "disagree": 0}, "on_each_pair's_order": {"agree": 5, "disagree": 0, "too_close_to_tell": 1}}, "PBE0-D3(BJ) against ωB97M-V": {"on_each_member's_sign": {"agree": 4, "disagree": 0}, "on_each_pair's_order": {"agree": 5, "disagree": 0, "too_close_to_tell": 1}, "mean_difference": 7.0, "mean_absolute_difference_as_percent_of_the_mean_size": 3.0, "mean_absolute_difference_in_changes_between_members_as_percent_of_their_mean_size": 3.7}, "r²SCAN-D4 against ωB97M-V": {"on_each_member's_sign": {"agree": 4, "disagree": 0}, "on_each_pair's_order": {"agree": 5, "disagree": 0, "too_close_to_tell": 1}, "mean_difference": 6.67, "mean_absolute_difference_as_percent_of_the_mean_size": 2.9, "mean_absolute_difference_in_changes_between_members_as_percent_of_their_mean_size": 7.4}, "ωB97M(2) against ωB97M-V": {"on_each_member's_sign": {"agree": 4, "disagree": 0}, "on_each_pair's_order": {"agree": 5, "disagree": 0, "too_close_to_tell": 1}, "mean_difference": 3.92, "mean_absolute_difference_as_percent_of_the_mean_size": 1.7, "mean_absolute_difference_in_changes_between_members_as_percent_of_their_mean_size": 11.1}, "CCSD(T) against ωB97M-V": {"on_each_member's_sign": {"agree": 4, "disagree": 0}, "on_each_pair's_order": {"agree": 5, "disagree": 0, "too_close_to_tell": 1}, "mean_difference": 12.4, "mean_absolute_difference_as_percent_of_the_mean_size": 5.4, "mean_absolute_difference_in_changes_between_members_as_percent_of_their_mean_size": 9.3}}}, {"quantity": "the saddle point's enthalpy over the separate reactants at 298 K, in kJ/mol", "methods_and_checks": ["Single points, in Gaussian bases, on PBE0-D3(BJ) structures, with shared vibrational and spin–orbit terms. CCSD(T) is in a triple-zeta basis, with MP2's correction to quadruple zeta. A member may never have been made. The check that follows covers only the members that are marked as within it. A check on 9 measured activation energies (of β-hydride elimination from alkyls of B, Al and Ga, and of the decay of SiH4, Si2H6 and GeH4) missed its marks, as only 5 gave a saddle in PBE0. With ωB97M-V added for such saddles, 9 of the same cases give one, and ωB97M-V is off by a mean of 10 kJ/mol (6.3%), and most on Si2H6, whose saddle lies under its products. Its changes between like molecules are 83% off, and too few are clear for a verdict."], "members": [{"member": "HfCl3(OEt) (Z = Cl)", "note": "In enthalpy the saddle lies below the separate products, so parting those takes more than this barrier.", "ωB97M-V": 209.1, "PBE0-D3(BJ)": 217.5, "r²SCAN-D4": 213.5, "ωB97M(2)": 215.2, "CCSD(T)": 224.2}, {"member": "Hf(NMe2)3(OEt) (Z = NMe2, dimethylamido)", "note": "In enthalpy the saddle lies below the separate products, so parting those takes more than this barrier. ", "ωB97M-V": 202.2, "PBE0-D3(BJ)": 212.2, "r²SCAN-D4": 207.8, "ωB97M(2)": 205.1, "CCSD(T)": 213.5}, {"member": "Hf(OMe)3(OEt) (Z = OMe, methoxo)", "note": "PBE0-D3(BJ) gave no saddle here that could be followed down to both sides, so for this barrier the structures and vibrations of the saddle and the reactants are ωB97M-V's. In enthalpy the saddle lies below the separate products, so parting those takes more than this barrier.", "ωB97M-V": 196.4, "PBE0-D3(BJ)": 202.7, "r²SCAN-D4": 193.9, "ωB97M(2)": 200.3, "CCSD(T)": 210.3}, {"member": "Hf(OEt)4 (Z = OEt, ethoxo)", "note": "PBE0-D3(BJ) gave no saddle here that could be followed down to both sides, so for this barrier the structures and vibrations of the saddle and the reactants are ωB97M-V's. In enthalpy the saddle lies below the separate products, so parting those takes more than this barrier.", "ωB97M-V": 197.6, "PBE0-D3(BJ)": 203.6, "r²SCAN-D4": 194.6, "ωB97M(2)": 201.1, "CCSD(T)": 210.7}], "agreement": {"margin": 4.0, "all methods": {"on_each_member's_sign": {"agree": 4, "disagree": 0}, "on_each_pair's_order": {"agree": 3, "disagree": 0, "too_close_to_tell": 3}}, "PBE0-D3(BJ) against ωB97M-V": {"on_each_member's_sign": {"agree": 4, "disagree": 0}, "on_each_pair's_order": {"agree": 5, "disagree": 0, "too_close_to_tell": 1}, "mean_difference": 7.67, "mean_absolute_difference_as_percent_of_the_mean_size": 3.8, "mean_absolute_difference_in_changes_between_members_as_percent_of_their_mean_size": 33.0}, "r²SCAN-D4 against ωB97M-V": {"on_each_member's_sign": {"agree": 4, "disagree": 0}, "on_each_pair's_order": {"agree": 5, "disagree": 0, "too_close_to_tell": 1}, "mean_difference": 1.13, "mean_absolute_difference_as_percent_of_the_mean_size": 1.9, "mean_absolute_difference_in_changes_between_members_as_percent_of_their_mean_size": 76.6}, "ωB97M(2) against ωB97M-V": {"on_each_member's_sign": {"agree": 4, "disagree": 0}, "on_each_pair's_order": {"agree": 4, "disagree": 0, "too_close_to_tell": 2}, "mean_difference": 4.1, "mean_absolute_difference_as_percent_of_the_mean_size": 2.0, "mean_absolute_difference_in_changes_between_members_as_percent_of_their_mean_size": 23.4}, "CCSD(T) against ωB97M-V": {"on_each_member's_sign": {"agree": 4, "disagree": 0}, "on_each_pair's_order": {"agree": 3, "disagree": 0, "too_close_to_tell": 3}, "mean_difference": 13.4, "mean_absolute_difference_as_percent_of_the_mean_size": 6.6, "mean_absolute_difference_in_changes_between_members_as_percent_of_their_mean_size": 28.6}}}]}